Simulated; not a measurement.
{"formula": "CoNi5Ir2", "space_group": "Pbam", "property": "Bader charges", "method": {"name": "r²SCAN, with Bader's analysis of the density", "program": "our DFT code", "known_error": "In our tests on over 100 crystals, our DFT code's and VASP's mean charges of an element differed by 0.01 e in the median, and by about 0.3 e at most, in perchlorates, where our DFT code's match a calculation with all the electrons."}, "notes": ["A Bader charge is not an oxidation state: in a salt it's usually smaller, and in an alloy it also counts how the atoms share the space.", "Our own script averages the atoms' charges, and gives any maximum of the density on a bond between two like atoms of a non-metal or metalloid to those atoms.", "Electrons between the atoms, as in an electride, count as an atom's unless the density has a maximum there.", "The values leave out spin–orbit coupling.", "The remaining notes are on the crystal's structure and ground state.", "r²SCAN puts the magnetic metals Cr, Fe and Co too low in energy beside many of their compounds, so one that has been made can seem unstable, most of all where that element is among its competing phases.", "The magnetic orders were compared without spin–orbit coupling, which is strong on Ir, and can change which is lowest.", "r²SCAN can give a metal moments that are too large, or that the real one lacks, and can choose the wrong order."], "values": {"mean_charges_e": {"Co": 0.42, "Ni": 0.16, "Ir": -0.6}, "mean_basin_volumes_Å3": {"Co": 9.8, "Ni": 10.2, "Ir": 16.3}}, "structure": {"cell": {"a": 5.109, "b": 10.226, "c": 3.582}, "sites": [["Co", "2a", 0, 0, 0], ["Ni", "2c", 0, 0.5, 0], ["Ni", "4g", 0.0101, 0.2483, 0], ["Ni", "4h", 0.2428, 0.626, 0.5], ["Ir", "4h", 0.2433, 0.8759, 0.5]], "relaxed_in": "r²SCAN", "starting_structure": "a calculated one from the Alexandria database"}, "ground_state": {"method": "r²SCAN", "program": "our DFT code", "energy_above_hull_meV_per_atom": 34, "magnetic_order": "ferromagnetic"}, "run_times": {"this_property": ["Our DFT code, r²SCAN single point with Bader charges (16 atoms, 480 k-points, spin-polarised): 85 s on 16 vCPUs (Intel Xeon)."]}}